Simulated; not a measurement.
{"formula": "Pr3CBr5", "space_group": "P-1", "property": "effective masses", "method": {"name": "r²SCAN+rVV10 without spin–orbit coupling or phonons, as the bare bands' conductivity masses, averaged over each edge's carriers at 300 K", "program": "Our DFT code and BoltzTraP2 26.3.1", "known_error": "We have no test with 4f electrons in the core, and in our tests against HSE06 with spin–orbit coupling, r²SCAN's mean masses were 8% off for the electrons of 12 semiconductors and 13% off for the holes of nine, which were mostly too light."}, "notes": ["A carrier's mass is the harmonic mean over directions.", "The distance to the next band is the least at one k-point, among the states within 0.1 eV of the edge.", "Real 4f levels, which are left out, can lie within the gap, and then take the place of a band edge.", "Coordinates of k are in the reciprocal axes of the conventional cell.", "The remaining notes are on the crystal's structure and ground state.", "Pr is calculated as trivalent, with its 4f electrons held in the core, so their moment and levels are left out. Its PAW file is pslibrary's, regenerated with an added f projector that was set by agreement with VASP."], "caution": "The crystal's structure or ground state is in some doubt; see the notes after the results.", "structure": {"cell": {"a": 7.6, "b": 9.065, "c": 9.129, "alpha": 108.37, "beta": 97.8, "gamma": 106.31}, "sites": [["Pr", "2i", 0.0243, 0.2129, 0.4151], ["Pr", "2i", 0.1121, 0.5416, 0.2637], ["Pr", "2i", 0.4003, 0.6598, 0.7061], ["C", "2i", 0.0932, 0.5347, 0.5464], ["Br", "2i", 0.0963, 0.8746, 0.3184], ["Br", "2i", 0.1668, 0.2202, 0.1296], ["Br", "2i", 0.2639, 0.5858, 0.9709], ["Br", "2i", 0.3623, 0.9829, 0.7865], ["Br", "2i", 0.4534, 0.3156, 0.5879]], "relaxed_in": "r²SCAN+rVV10", "starting_structure": "a calculated one from the Materials Project"}, "values": {"electron_mass_mₑ": 2.1, "electron_masses_by_direction_mₑ": {"at 6° from a": 0.92, "at 14° from b": 3.7, "at 9° from the normal to the ab plane": 16}, "electron_density_of_states_mass_mₑ": 3.1, "effective_density_of_conduction_states_at_300_K_per_cm3": 1.4e+20, "conduction_bottom_at": "zone-boundary point k = (0.5, 0, 0)", "distance_to_the_next_conduction_band_eV": 0.52, "hole_mass_mₑ": 0.94, "hole_masses_by_direction_mₑ": {"at 12° from b": 0.38, "at 21° from the normal to the ab plane": 2.4, "at 5° from the normal to the bc plane": 8.9}, "hole_density_of_states_mass_mₑ": 1.7, "effective_density_of_valence_states_at_300_K_per_cm3": 5.6e+19, "valence_top_at": "zone-boundary point k = (0.5, −0.5, 0)", "distance_to_the_next_valence_band_eV": 1.26}, "ground_state": {"method": "r²SCAN+rVV10", "program": "our DFT code", "energy_above_hull_meV_per_atom": 0, "magnetic_order_without_4f_moments": "none"}, "notes_on_the_results": {"notes": ["The remaining notes are on the crystal's structure and ground state.", "Learned potentials relaxed some other structures of this formula and put them higher, and DFT didn't calculate them, so one may still be lower.", "At its size, the gap in r²SCAN+rVV10 is typically 20 to 40% too narrow, by our tests, and can be under half the real one."]}, "run_times": {"this_property": ["Our DFT code, r²SCAN+rVV10 single point with band energies, 6 runs (18 atoms, 48 k-points): from 14 s (bands at 50 k-points) to 42 s (bands at 320 k-points) on 16 vCPUs (AMD EPYC), summing to 2.7 min.", "BoltzTraP2, band interpolation and Boltzmann transport (18 atoms, 3 bands, 674 irreducible k-points): 23 s on 4 vCPUs (AMD EPYC).", "Together these used 45 vCPU-minutes."]}}